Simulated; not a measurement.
{"formula": "RuIr", "space_group": "Pmmn", "property": "electric field gradients and quadrupole couplings", "method": {"name": "r²SCAN", "program": "our DFT code", "known_error": "In our tests on 74 crystals, 83 quadrupole couplings of various elements lay typically 10% from the measured ones, and within 25% four times in five, though small ones can be far off."}, "notes": ["The gradients are for atoms at rest. Vzz is the tensor's principal value of largest size. A coupling is the size of eQVzz/h, for the isotope's tabulated quadrupole moment Q (Stone, IAEA, INDC(NDS)-0833, 2021). The gradients are calculated with harder PAW data than usual, which can change the gradients at elements other than Ir by about a tenth.", "Spin–orbit coupling is left out, which can move the gradients at and beside Ir. In our tests it moved some heavy elements' by next to nothing, and Bi's in Bi₂Se₃ by over half.", "The gradient at Ir is less sure than the known error says. In our repeats of gradients over 0.3 × 10²¹ V/m² that passed our other checks, our DFT code's and VASP's sizes differed by over a quarter at 17 of 48 sites of Ni and 12 of 44 of Ir, against 4% of all others."], "caution": "Some of these results are doubtful; see the notes after them.", "structure": {"origin_choice": 2, "cell": {"a": 2.723, "b": 4.315, "c": 4.716}, "sites": [["Ru", "2a", 0.25, 0.25, 0.0822], ["Ir", "2b", 0.25, 0.75, 0.4147]], "relaxed_in": "r²SCAN", "starting_structure": "a calculated one from the Alexandria database"}, "values": {"sites": {"Ru": {"Vzz_1e21_V_per_m2": 0.17, "asymmetry": 0.29, "isotope": "101Ru", "quadrupole_coupling_size_MHz": 1.91, "highest_NQR_line_MHz": 0.562}}}, "ground_state": {"method": "r²SCAN", "program": "our DFT code", "energy_above_hull_meV_per_atom": 21, "magnetic_order": "none"}, "notes_on_the_results": {"notes": ["At Ir, a coarser mesh of k-points changes the gradient by 9%.", "By Löwdin's projections, Ir's d orbitals hold 7.81 electrons, and dxy + dx²−y² − (dxz + dyz)/2 − dz² is −0.04, with z along the axis of Vzz. These counts move charge from anions to cations, so they compare only between sites with like neighbours, and to about 0.03 electron. A positive imbalance makes Vzz more positive, but uneven p orbitals, which aren't counted, often outweigh it.", "At Ru, a coarser mesh of k-points may change the gradient by up to a quarter, or by 0.04 × 10²¹ V/m² where it is small.", "The remaining notes are on the crystal's structure and ground state.", "The crystal lies 21 meV per atom above another structure of this formula, one from our own calculations in space group Pmma."]}, "run_times": {"this_property": ["Our DFT code, r²SCAN single point with electric field gradients, 2 runs (4 atoms, 800 eV cutoff): 49 s (7,056 k-points) and 2.4 min (17,748 k-points) on 16 vCPUs (Intel Xeon).", "Our DFT code, r²SCAN single point (4 atoms, 3,740 k-points): 33 s on 4 vCPUs (Intel Xeon).", "Together these used 54 vCPU-minutes."]}}